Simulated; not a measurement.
{"formula": "BaHfN2", "space_group": "P4/nmm", "property": "point defect", "of": {"defect": "N vacancy", "site": ["N", "2c", 0.25, 0.25, 0.679]}, "method": {"name": "r²SCAN supercell at one k-point, searched from several starting structures in PBEsol, corrected for its size, and set against HSE06's band edges", "program": "VASP 6.6.1, with our DFT code for the band edges and the permittivity, and pydefect 0.10.1 for the correction", "known_error": "Seven anion vacancies' levels were 0.6 eV from measured ones on average; formation energies were 0.5 eV off for Schottky and Frenkel pairs, nearly all in halides, and a like calculation of neutral oxygen vacancies was 0.8 eV off."}, "notes": ["The remaining notes are on the crystal's structure and ground state.", "The gap in r²SCAN is typically 20 to 30% too narrow, by our tests."], "caution": "Some of these results are doubtful; see the notes after them.", "structure": {"origin_choice": 2, "cell": {"a": 4.132, "c": 8.394}, "sites": [["Ba", "2c", 0.25, 0.25, 0.3486], ["Hf", "2c", 0.25, 0.25, 0.9145], ["N", "2a", 0.75, 0.25, 0], ["N", "2c", 0.25, 0.25, 0.679]], "relaxed_in": "r²SCAN", "starting_structure": "a calculated one from the Materials Project"}, "values": {"host_band_gap_eV": 2.29, "stable_charges": [2, 1, 0], "further_charges_may_be_stable": true, "transition_levels": [{"charges": "+2/+1", "above_valence_band_eV": 1.05, "below_conduction_band_eV": 1.24}, {"charges": "+1/0", "above_valence_band_eV": 2.28, "below_conduction_band_eV": 0.01, "kind": "shallow donor"}], "formation_energy_with_fermi_level_at_valence_band_top_eV": {"+3": -1.66, "+2": -2.02, "+1": -0.97, "0": 1.31}, "formation_energy_with_fermi_level_in_mid_gap_eV": 0.17, "growth_for_these_energies": {"favours_the_defect": "most", "chemical_potentials_from_elements_at_0_K_eV": {"N": -2.47}, "in_equilibrium_with": ["elemental Ba", "solid HfN from OQMD"]}, "opposite_growth": {"chemical_potentials_from_elements_at_0_K_eV": {"N": -1.03}, "in_equilibrium_with": ["N₂ gas at 1000 K and 1 bar"], "adds_to_formation_energy_eV": 1.44}, "unpaired_electrons": {"+2": 1, "+1": 0}, "capture_of_a_carrier": {"charge_before": 2, "captures": "electron", "zero_phonon_line_eV": 1.23, "relaxation_energy_eV": 0.36, "mean_phonon_energy_meV": 54, "huang_rhys_factor": 6.7, "classical_barrier_to_nonradiative_capture_eV": 0.53, "emission_peak_if_radiative_eV": 0.87, "emission_width_at_300_K_eV": 0.37}}, "ground_state": {"method": "r²SCAN", "program": "our DFT code", "energy_above_hull_meV_per_atom": 0, "magnetic_order": "none"}, "notes_on_the_results": {"notes": ["Charges from +3 to +1 were calculated, in a supercell of 64 atoms whose images lie 11.7 Å apart. There, at one mean-value k-point, away from Γ, VASP relaxed six defect structures with PBEsol, and then, with r²SCAN, the best at each charge that the defect held. A relaxation stops, often at its first step in the second functional, once it is predicted to gain under 4 meV more in the first or 8 meV in the second, and that gain is counted. One that runs out of steps may have up to 50 meV left. The size correction (after Kumagai and Oba) uses a static permittivity of 20 to 31 by axis. Of two sites it is on the one that is lowest at a charge of +3, by 1.13 eV in PBEsol. Its other charges were started only there, and on another site its levels may differ.", "Aligned by the mean electrostatic potential, HSE06's valence-band top lies 0.46 eV below r²SCAN's, and its conduction-band bottom 0.12 eV above r²SCAN's, whose gap is 1.70 eV with the supercell's settings. These values leave out spin–orbit coupling, which narrows the ground state's gap by 0.07 eV. Unless it is said below, a deep level stays put while those edges move, so its depth changes by that edge's shift.", "The level (+1/0) is shallow: no supercell had that charge, and a hydrogen-like model with a calculated band mass of 0.33 free-electron masses binds it by under 0.01 eV.", "At a charge of +2, with one unpaired electron and 66% of the atoms' spin on one Hf, its nearest Hf (at first 1.98 Å away) moves about 0.15 Å outwards. At a charge of +1, its nearest Hf (at first 1.98 Å away) moves about 0.1 Å outwards.", "At a charge of +2 the defect can capture an electron from the conduction-band bottom, which frees 1.23 eV. The atoms then move, by 1.7 amu^½ Å in mass-weighted distance, and give 0.36 eV to phonons, so the emission peaks at 0.87 eV. Of that relaxation, 0.25 eV is the correction for the cell's size, mostly for the ions' polarisation beyond it. The motion and its forces are only those within the cell. By the forces that set off that motion, the phonons' mean energy is 54 meV, and so the Huang–Rhys factor is 6.7. That makes the band 0.33 eV wide at half its height in the cold, and 0.37 eV at 300 K. The two states' parabolas cross 0.53 eV up, which is the classical barrier to capture without light. Any error in HSE06's gap passes into these energies. Stiff modes rule the phonons' mean energy, so the Huang–Rhys factor is a lower bound. In our tests in GaN, this method's emission peaks were 0.15 to 0.9 eV too low.", "No run was made at a charge of 0, so a deeper state there isn't ruled out. No run was made at a negative charge, since the search stops where PBEsol shows no level of the defect's own for more electrons, so such a state isn't ruled out.", "N₂ is taken as no richer than at 1000 K and 1 bar, and all else is at 0 K. With the Fermi level less than 1.01 eV above the valence-band top its energy is below zero, so it would form until it had pushed the Fermi level back.", "At a charge of +3, where it isn't stable, the last carriers may be the band's own, which only so small a cell holds near the defect."]}, "run_times": {"this_property": ["Our DFT code, r²SCAN single point (8 atoms, 64 k-points): 10 s on 4 vCPUs (Intel Xeon Platinum 8488C).", "Our DFT code, HSE06 single point with band energies (8 atoms, 64 k-points, bands at 1 k-point): 25 s on 16 vCPUs (AMD EPYC).", "Our DFT code, r²SCAN single point with band energies (8 atoms, 128 k-points, bands at 4 k-points): 8 s on 4 vCPUs (AMD EPYC).", "Our DFT code, r²SCAN DFPT Γ-point phonons, permittivity and Born charges with their ground state (8 atoms, 100 k-points, further k-points of its own for the field's response): 25 s on 16 vCPUs (AMD EPYC).", "pydefect, finite-size charge corrections, 11 runs: 2 to 4 s each on 4 vCPUs, summing to 26 s.", "Its runs, timed or not, include those on the perfect crystal, and any on an element, but not those behind its hull of competing phases."]}}